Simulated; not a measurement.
{"formula": "MgZnS2", "space_group": "P-4m2", "property": "Seebeck coefficient against doping and temperature", "of": {"carriers": "holes"}, "method": {"name": "Boltzmann equation at a constant relaxation time, on r²SCAN's bands with spin–orbit coupling", "program": "The DFT code and BoltzTraP2 26.3.1"}, "notes": ["BoltzTraP2 interpolated the bands from 238 k-points that symmetry leaves distinct, and misses further points near the edges by about 1 meV.", "Each mass is that of one parabolic band with as many holes and the same conductivity or Seebeck coefficient.", "The values without an axis are for grains of all orientations side by side.", "While one sign of carrier conducts, the coefficient depends on how the relaxation time changes with energy, and not on its length. The second set of values has scattering in proportion to the density of states, which in doped crystals missed measurements by more, nearly always falling short, and sometimes had the wrong sign.", "Doping only moves the Fermi level in the static crystal's bands, which is crude at 10²¹ per cm³. Phonon drag and polarons are left out, and whether the crystal can be so doped or so heated isn't calculated.", "The remaining notes are on the crystal's structure and ground state.", "The gap in r²SCAN is typically 20 to 30% too narrow, by our tests."], "caution": "Some of these results are doubtful; see the notes after them.", "structure": {"cell": {"a": 3.901, "c": 5.545}, "sites": [["Mg", "1a", 0, 0, 0], ["Zn", "1c", 0.5, 0.5, 0.5], ["S", "2g", 0, 0.5, 0.2626]], "relaxed_in": "r²SCAN", "starting_structure": "a calculated one from the Materials Project"}, "values": {"net_doping_per_cm3": [1e+18, 1e+19, 1e+20, 1e+21], "seebeck_coefficient_microvolt_per_K": {"300 K": [634, 437, 249, 97], "600 K": [739, 541, 344, 162], "900 K": [792, 594, 397, 206]}, "seebeck_coefficient_with_scattering_by_density_of_states_microvolt_per_K": {"300 K": [550, 354, 177, 66], "600 K": [670, 473, 280, 118], "900 K": [731, 533, 337, 156]}, "seebeck_coefficient_by_axis_microvolt_per_K": {"a": {"300 K": [634, 437, 249, 98], "600 K": [740, 542, 346, 164], "900 K": [796, 597, 400, 210]}, "c": {"300 K": [634, 437, 249, 96], "600 K": [736, 538, 342, 158], "900 K": [784, 586, 388, 196]}}, "conductivity_over_relaxation_time_1e18_per_ohm_m_s": {"300 K": [0.021, 0.21, 2.1, 22], "600 K": [0.022, 0.22, 2.2, 22], "900 K": [0.021, 0.21, 2.1, 21]}, "conductivity_over_relaxation_time_by_axis_1e18_per_ohm_m_s": {"a": {"300 K": [0.022, 0.22, 2.2, 23], "600 K": [0.023, 0.23, 2.3, 23], "900 K": [0.023, 0.23, 2.3, 23]}, "c": {"300 K": [0.019, 0.19, 1.9, 20], "600 K": [0.019, 0.19, 1.9, 19], "900 K": [0.019, 0.19, 1.9, 18]}}, "fermi_level_below_the_valence_band_top_eV": {"300 K": [-0.12, -0.06, 0.01, 0.12], "600 K": [-0.3, -0.18, -0.06, 0.1], "900 K": [-0.5, -0.32, -0.14, 0.06]}, "conductivity_mass_in_electron_masses": {"300 K": [1.3, 1.3, 1.3, 1.3], "600 K": [1.3, 1.3, 1.3, 1.3], "900 K": [1.3, 1.3, 1.3, 1.3]}, "seebeck_mass_in_electron_masses": {"300 K": [3.0, 3.0, 3.1, 3.5], "600 K": [3.3, 3.3, 3.4, 3.4], "900 K": [3.4, 3.4, 3.4, 3.4]}, "highest_power_factor_over_relaxation_time_1e10_W_per_m_K2_s": {"300 K": 21, "600 K": 57, "900 K": 90}, "doping_at_that_power_factor_per_cm3": {"300 K": 8e+20, "600 K": 1e+21, "900 K": 1e+21}, "seebeck_coefficient_at_that_power_factor_microvolt_per_K": {"300 K": 112, "600 K": 162, "900 K": 206}, "gap_of_these_bands_eV": 3.2}, "ground_state": {"method": "r²SCAN", "program": "dft", "energy_above_hull_meV_per_atom": 31, "magnetic_order": "none"}, "notes_on_the_results": {"notes": ["The bands have a gap of 3.20 eV, against a gap of 3.23 eV without spin–orbit coupling.", "Within 0.3 eV of their top, the valence bands have maxima at Γ (one valley, shared by 2 bands) and at Γ (one valley, 0.07 eV lower).", "The highest power factor is sought among the dopings of 10¹⁷ to 10²¹ per cm³ that give the coefficient the carriers' own sign, and leave the Fermi level within 0.5 eV of the gap. At 600 and 900 K it is still rising at one of those limits."], "on_the_method": {"known_error": "In our only tests with gaps over 1 eV in r²SCAN, on three oxides and TiCoSb, whose gaps reach 2.2 eV, it fell short of all 14 measured coefficients, typically by a third."}}, "run_times": {"this_property": ["r²SCAN+SOC single point with band energies, 2 runs (4 atoms, 96 k-points): 18 s (bands at 60 k-points) and 28 s (bands at 92 k-points) on 4 vCPUs (AMD EPYC).", "r²SCAN+SOC single point with band energies (4 atoms, 96 k-points, bands at 110 k-points): 10 s on 16 vCPUs (AMD EPYC).", "BoltzTraP2, band interpolation and Boltzmann transport (4 atoms, 12 bands, 238 irreducible k-points): 6 s on 4 vCPUs (AMD EPYC).", "BoltzTraP2, band interpolation and search for valleys (4 atoms, 12 bands, 238 irreducible k-points): 3 s on 4 vCPUs (AMD EPYC).", "Together these used 6.3 vCPU-minutes."]}}